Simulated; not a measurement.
{"formula": "GeSi3", "space_group": "P-4m2", "property": "a dopant's or impurity's charge states, levels and formation energy", "of": {"defect": "Al on Ge's site"}, "series": ["Guests on Ge's site in GeSi3 (P-4m2)", "Al on Ge's site in different crystals"], "results": {"r²SCAN": {"method": {"name": "r²SCAN supercell at one k-point, searched from several starting structures in PBEsol, corrected for its size, and set against HSE06's band edges, with the energies of the states that are stable or nearly so from a larger supercell of 96 atoms at four k-points", "program": "VASP 6.6.1 for the supercells and the alignment of the band edges, and our DFT code for the host's permittivities, gap in HSE06 and competing phases, with our own scripts for the search, the relaxations and the size correction", "known_error": "As it's run here, 23 levels of single acceptors were 0.20 eV from measured ones on average, or 48% of their mean depth, and mostly too deep. It gave no value for 1 more, which may be the harder ones. For impurities of all sorts it missed our pass mark in Ge, since it lacked over a fifth of the levels and it often mistook the change from one guest to another: 29 levels were 24% of the gap off on average, and mostly too high. The tests of the method as it's run here weren't blind: the calculation, and our rules for which values count, were refined after results on those cases had been seen, though nothing was fitted to them. With earlier builds and no larger supercell, a blind test missed our pass mark on 15 acceptors, whose depths were 0.20 eV from measured ones on average (75% of the mean depth), and mostly too large. Formation energies were checked only for 8 interstitial 3d metals in Si, and were 0.43 eV (16%) from measured ones on average, and mostly too low.", "formation_energies": "They are VASP's, all raised by 0.01 eV, which is our DFT code's difference from it on single points at a charge of −1, each with its own elements. That is because VASP's PAW files here are lighter."}, "values": {"host_band_gap_in_HSE06_eV": 0.92, "stable_charges": [0, -1], "transition_levels": [{"charges": "0/-1", "rests_on": "a hydrogen-like model with r²SCAN's band mass", "above_valence_band_eV": 0.03, "below_conduction_band_eV": 0.9, "kind": "shallow acceptor"}], "formation_energy_with_fermi_level_at_valence_band_top_eV": {"0": 1.17, "-1": 1.2}, "formation_energy_with_fermi_level_in_mid_gap_eV": 0.73, "growth_for_these_energies": {"favours_the_defect": "most", "chemical_potentials_from_elements_at_0_K_eV": {"Al": 0.0, "Ge": 0.0}, "in_equilibrium_with": ["the phases into which the crystal would decompose, in its place", "elemental Al", "elemental Ge"]}}, "bader_charges": {"method": "Bader's partition of r²SCAN's density in our DFT code, on VASP's structures and spins, in units of e. They are usually much smaller than formal charges.", "doubt": "For this defect, or for many in silicon, our DFT code warned of the partition, or left some electrons in basins without a nucleus. So all these charges may be far off.", "by_the_cell's_charge": {"−1": {"guest": 1.99, "atom_that_it_replaces": -0.37, "nearest_neighbours": [{"element": "Si", "count": 4, "mean_charge": -0.33, "in_the_perfect_crystal": 0.16}]}}}, "second_code": {"method": "Our DFT code repeated the stable states in r²SCAN as single points on VASP's structures and spins, with its own PAW files and its own energies of the elements. It then searched each for a lower electronic state, with the spin free and the atoms held. The structures, the band edges, any change in a larger supercell and any hydrogen-like estimate are taken from the first calculation, so those aren't checked.", "formation_energy_from_the_elements_in_mid_gap": {"VASP_eV": 0.72, "dft_eV": 0.73, "difference_as_percent": 1.2}, "search_by_charge": {"−1": "It found no state more than 0.05 eV lower."}}}, "HSE06": {"method": {"name": "HSE06 supercell at one k-point, with the atoms relaxed from where r²SCAN left them after a search in PBEsol, and corrected for its size, with r²SCAN's changes of energy in a larger supercell of 96 atoms at four k-points", "program": "Our DFT code, after the semilocal runs in VASP 6.6.1, with our own scripts for the search, the relaxations and the size correction", "known_error": "As it's run here, 22 levels of single acceptors were 0.12 eV from measured ones on average, or 29% of their mean depth. It gave no value for 2 more, which may be the harder ones. For impurities of all sorts it missed our pass mark in Ge, since it lacked over a fifth of the levels and it often mistook the change from one guest to another: 30 levels were 24% of the gap off on average, and mostly too high. The tests of the method as it's run here weren't blind: the calculation, and our rules for which values count, were refined after results on those cases had been seen, though nothing was fitted to them."}, "values": {"host_band_gap_eV": 0.91, "stable_charges": [0, -1], "transition_levels": [{"charges": "0/-1", "above_valence_band_eV": 0.18, "below_conduction_band_eV": 0.73, "doubt": "Its hole may be widely spread, which in so small a cell makes it too deep"}]}}, "DD-RSH-CAM": {"method": {"name": "DD-RSH-CAM supercell at one k-point, with the atoms relaxed from where r²SCAN left them after a search in PBEsol, and corrected for its size, with r²SCAN's changes of energy in a larger supercell of 96 atoms at four k-points", "program": "Our DFT code, after the semilocal runs in VASP 6.6.1, with our own scripts for the search, the relaxations and the size correction", "known_error": "As it's run here, 20 levels of single acceptors were 0.53 eV from measured ones on average, or 122% of their mean depth, and mostly too deep. We count that as a miss. It gave no value for 4 more, which may be the harder ones. For impurities of all sorts it missed our pass mark in Ge, since it lacked over a fifth of the levels and it often mistook the change from one guest to another: 30 levels were 23% of the gap off on average, and mostly too high. The tests of the method as it's run here weren't blind: the calculation, and our rules for which values count, were refined after results on those cases had been seen, though nothing was fitted to them."}, "values": {"host_band_gap_eV": 0.86, "stable_charges": [0, -1], "transition_levels": [{"charges": "0/-1", "above_valence_band_eV": 0.22, "below_conduction_band_eV": 0.64, "doubt": "Its hole may be widely spread, which in so small a cell makes it too deep"}]}}}, "agreement": "The functionals r²SCAN, HSE06 and DD-RSH-CAM agree that this defect can turn negative (an acceptor level), and that it is stable at a charge of 0 and −1. A level counts here however deep it is, and needn't dope the crystal. The one level that can be compared is (0/−1): r²SCAN, HSE06 and DD-RSH-CAM put it 3%, 20% and 26% of the way up their gaps, and differ by 23% of the gap. In r²SCAN it is taken as shallow, with a hydrogen-like model's depth. These results aren't independent: the hybrids start from r²SCAN's structures and spins, or from each other's, and try no other charge, and r²SCAN takes HSE06's band edges.", "formation_energy_from_the_elements_in_mid_gap": {"about": "The guest comes from its element at 0 K, and any atom that it replaces returns to its own, so no compound limits their chemical potentials. The Fermi level is in the middle of HSE06's gap, and each method has its own lowest charge there. The elements have r²SCAN's structures and magnetic orders in each method, but for weak moments and moves worth under 0.05 eV, and any change that r²SCAN found in a larger supercell is added in each. Unless it's noted otherwise, the r²SCAN and rev-vdW-DF2 values are VASP's, shifted by our DFT code's difference from it on single points in r²SCAN. The HSE06 value comes from the same code and supercells as its levels, with no dispersion forces. The rev-vdW-DF2 value comes from single points in VASP on r²SCAN's structures and spins, at each charge within 0.5 eV of the lowest in r²SCAN. HSE06's and rev-vdW-DF2's formation energies haven't been checked against measurements.", "r²SCAN": {"program": "VASP, shifted towards our DFT code", "charge": -1, "energy_eV": 0.73}, "HSE06": {"program": "our DFT code", "charge": -1, "energy_eV": 0.71, "by_charge_with_fermi_level_at_valence_band_top_eV": {"0": 0.99, "−1": 1.17}}, "rev-vdW-DF2": {"program": "VASP, shifted towards our DFT code", "charge": -1, "energy_eV": 0.61}, "agreement": {"on_the_sign": "they agree", "spread_eV": 0.12, "spread_as_percent_of_the_mean_size": 18}}, "explaining_quantities": {"about": "These are for the first supercell, and the charges that came out stable, except those whose energy is only an estimate. Each functional relaxes from the last one's structure, and stops once it's predicted to gain under 8 meV more (16 in r²SCAN, after its first step), so distances may be a few hundredths of an Å off its own minimum, or still the last one's. One k-point can split bonds that should be equal, by as much as 6% for a soft centre in a narrow gap, and so a splitting of that size doesn't show a real distortion. A guest's move off its site may be false too. Orbitals are Kohn–Sham ones at the supercell's one k-point, which misses the band edges, and count from that functional's own valence-band top with no correction for the cell's charge, so they aren't transition levels. The nearest atoms needn't all be bonded.", "host_band_edges_on_r²SCAN's_structure_with_the_mean_potentials_aligned": {"r²SCAN": {"valence_band_top_eV": 0.0, "conduction_band_bottom_eV": 0.57}, "HSE06": {"valence_band_top_eV": -0.23, "conduction_band_bottom_eV": 0.69}}, "host_static_permittivity_in_r²SCAN_principal_values": [12.4, 12.4, 12.4], "r²SCAN": {"moments_and_shares": "within VASP's atomic spheres", "nearest_atoms_of_the_replaced_atom_Å": {"Si": [2.39, 2.39, 2.4, 2.4]}, "by_charge": {"-1": {"no_atom_moved_in_this_functional": true, "nearest_atoms_Å": {"Si": [2.41, 2.41, 2.42, 2.42]}, "guest_off_its_site_Å": 0.01, "largest_move_of_a_host_atom_Å": 0.03, "the_cell's_moment_μB": 0, "highest_filled_orbital": {"eV": -0.06, "percent_on_the_guest": 3}, "lowest_empty_orbital": {"eV": 1.19, "percent_on_the_guest": 0}}}}, "HSE06": {"moments_and_shares": "Hirshfeld's and Voronoi's, in our DFT code", "nearest_atoms_of_the_replaced_atom_Å": {"Si": [2.39, 2.39, 2.4, 2.4]}, "by_charge": {"0": {"nearest_atoms_Å": {"Si": [2.41, 2.41, 2.45, 2.45]}, "guest_off_its_site_Å": 0.02, "largest_move_of_a_host_atom_Å": 0.06, "the_cell's_moment_μB": 1, "moment_on_the_guest_μB": 0.06, "highest_filled_orbital": {"eV": -0.11, "percent_on_the_guest": 4}, "lowest_empty_orbital": {"eV": 0.27, "percent_on_the_guest": 6}}, "-1": {"no_atom_moved_in_this_functional": true, "nearest_atoms_Å": {"Si": [2.41, 2.41, 2.42, 2.42]}, "guest_off_its_site_Å": 0.01, "largest_move_of_a_host_atom_Å": 0.03, "the_cell's_moment_μB": 0, "highest_filled_orbital": {"eV": -0.1, "percent_on_the_guest": 5}, "lowest_empty_orbital": {"eV": 1.55, "percent_on_the_guest": 1}}}}, "DD-RSH-CAM": {"moments_and_shares": "Hirshfeld's and Voronoi's, in our DFT code", "nearest_atoms_of_the_replaced_atom_Å": {"Si": [2.39, 2.39, 2.4, 2.4]}, "by_charge": {"0": {"no_atom_moved_in_this_functional": true, "nearest_atoms_Å": {"Si": [2.41, 2.41, 2.44, 2.44]}, "guest_off_its_site_Å": 0.01, "largest_move_of_a_host_atom_Å": 0.05, "the_cell's_moment_μB": 1, "moment_on_the_guest_μB": 0.05, "highest_filled_orbital": {"eV": -0.11, "percent_on_the_guest": 4}, "lowest_empty_orbital": {"eV": 0.33, "percent_on_the_guest": 5}}, "-1": {"no_atom_moved_in_this_functional": true, "nearest_atoms_Å": {"Si": [2.41, 2.41, 2.42, 2.42]}, "guest_off_its_site_Å": 0.01, "largest_move_of_a_host_atom_Å": 0.03, "the_cell's_moment_μB": 0, "highest_filled_orbital": {"eV": -0.09, "percent_on_the_guest": 5}, "lowest_empty_orbital": {"eV": 1.47, "percent_on_the_guest": 1}}}}}, "structure": {"host": {"relaxed_in": "r²SCAN", "relaxed_by": "our DFT code", "cell": {"a": 3.886, "c": 5.493}, "sites": [["Ge", "1a", 0, 0, 0], ["Si", "1c", 0.5, 0.5, 0.5], ["Si", "2g", 0, 0.5, 0.2549]], "starting_structure": "an ordered model of a disordered alloy, made by putting other elements into a structure from the Materials Project or the Crystallography Open Database and relaxing it with the learned potential PET-OMat"}, "defect_in_r²SCAN": {"supercell_vectors_Å": [[-3.886, -7.771, -5.493], [3.886, -7.771, 5.493], [-7.771, 3.886, 5.493]], "the_16_nearest_atoms_from_the_guest_by_charge_Å": {"-1": [["Si", 0.0, 1.95, 1.41], ["Si", 0.0, -1.95, 1.41], ["Si", -1.94, -0.01, -1.44], ["Si", 1.95, 0.0, -1.43], ["Ge", -0.01, 3.87, 0.01], ["Ge", 0.01, -3.88, 0.01], ["Ge", 3.88, 0.01, -0.01], ["Ge", -3.88, -0.01, -0.04], ["Si", 1.93, -1.96, 2.75], ["Si", -1.94, 1.96, 2.75], ["Si", -1.94, -1.96, 2.75], ["Si", 1.93, 1.97, 2.75], ["Si", -1.96, 1.93, -2.76], ["Si", 1.96, 1.94, -2.76], ["Si", 1.96, -1.94, -2.76], ["Si", -1.96, -1.94, -2.76]]}}}, "notes": {"on all the methods": ["Charges from +1 to −1 were calculated, in a supercell of 48 atoms whose images lie 10.3 Å apart. There, at one mean-value k-point, away from Γ, VASP relaxed eleven defect structures with PBEsol, and then, with r²SCAN, the best at each charge that the defect held. A relaxation stops, often at its first step in the second functional, once it is predicted to gain under 4 meV more in the first or 8 meV in the second (16 after its first step), and that gain is counted. One that runs out of steps may have up to 50 meV left. The size correction (after Kumagai and Oba) uses a static permittivity of 12.4. Of the structures in PBEsol, 4 began from random distortions, at a charge of −1. Where PBEsol left other forms near the best there, the lowest few were relaxed in r²SCAN too. That stage found no clearly lower state that is counted.", "Only the nearest neighbours are listed, so longer bonds may be left out.", "Every value leaves out spin–orbit coupling, which in r²SCAN narrows the host's gap by 0.04 eV (7%).", "The host was relaxed with its symmetry kept. On a coarser k-mesh that both codes took, VASP's gap with the supercell's PAW files differs from our DFT code's in HSE06 by +0.010 eV (+1.1%), and in DD-RSH-CAM by +0.031 eV (+3.5%).", "DD-RSH-CAM's share of exact exchange comes from the electronic permittivity in r²SCAN, and wasn't made self-consistent. Fitted to the screening in the random-phase approximation on r²SCAN's bands, its inverse range is 1.23 Å⁻¹.", "The search can still miss a lower structure. In 91 settled defects of a random sample, twelve further random starting structures at each charge that they held lowered the least energy at some Fermi level by over 0.1 eV in 11, in r²SCAN's first supercell. The median of those falls was 0.4 eV (17% of the gap), and the largest 1.9 eV. Counting unstable charges too, 27 of 424 states fell by over 0.1 eV. This record's values include no such further random structures.", "To scale any error here, 0.1 eV is 11% of this crystal's gap in HSE06. The tests and other runs of ours that the methods' notes cite mostly used earlier builds of the programs."], "on r²SCAN": ["Aligned by the mean electrostatic potential, HSE06's valence-band top lies 0.23 eV below r²SCAN's, and its conduction-band bottom 0.12 eV above r²SCAN's, whose gap is 0.57 eV with the supercell's settings. Unless it is said below, a deep level stays put while those edges move, so its depth changes by that edge's shift.", "With r²SCAN, VASP also relaxed the states that are stable or nearly so in a larger supercell, of 96 atoms whose images lie 13.5 Å apart, and corrected them likewise. That changed their energies by −0.01 eV at −1. In that cell they and the perfect crystal were last relaxed with four k-points in place of one, which by itself changed their energies by up to 0.01 eV. The results include those changes, while the structures are the first cell's. Any other charge takes the change of the nearest one that was repeated. Counting from the valence-band top, the first cell alone gave (0/−1) shallow, about 0.027 eV from the valence-band top by a hydrogen-like model.", "The level (0/−1) is shallow: no deeper state of its hole was found by a search that began in PBEsol, and a hydrogen-like model with a calculated band mass of 0.31 free-electron masses binds it by roughly 0.027 eV.", "At a charge of −1, it has 4 Si at 2.41 Å, where Ge had 4 Si at 2.39 Å.", "These energies put the crystal 8 meV per atom above its competing phases of other formulas, which is within the functional's error, so it is taken as level with them, which narrows the chemical potentials' range or fixes them.", "The chemical potentials rest on energies at 0 K in r²SCAN, by our DFT code, of the elements, the host and any competing phases, each relaxed within its symmetry and searched for lower magnetic states in small cells. Those phases were picked from lists of known and predicted crystals by earlier calculations and learned potentials' estimates, so one may have been missed. Unmeasured cells that seem to be only the host with a little of the guest weren't counted."], "on HSE06": ["Our DFT code then relaxed the perfect cell and two of the defect's structures in HSE06, on the same lattice. The perfect cell's atoms hardly moved. The valence-band top and the gap of 0.91 eV are HSE06's by our DFT code for the crystal's own cell, whose atoms were relaxed likewise, but on a k-mesh and with its symmetry kept. That narrowed the gap by 0.01 eV.", "A carrier is widely spread in the hybrid. In so small a cell such a hole's exchange with itself and the size correction tend to make its level too deep, and it may really be shallow.", "At each structure's end our DFT code searched for a lower electronic state, with the net spin free. The atoms were held in that search, so it can miss a state that is lower only once they have moved. For the states that count it found none more than 0.03 eV lower.", "With r²SCAN, VASP also relaxed the states that are stable or nearly so in a larger supercell, of 96 atoms whose images lie 13.5 Å apart, and corrected them likewise. That changed their energies by −0.01 eV at −1. In that cell they and the perfect crystal were last relaxed with four k-points in place of one, which by itself changed their energies by up to 0.01 eV. HSE06 wasn't run in that cell, and its energies at those charges are given the same changes. Any other charge takes the change of the nearest one that was repeated.", "As the Fermi level rises through the gap, the defect's charge goes from 0 to −1. (0/−1) lies 0.18 eV above the valence-band top and 0.73 eV below the conduction-band bottom. No positive state was found to be stable in the gap.", "Counting from the valence-band top, the study from r²SCAN's energies, in HSE06's gap of 0.92 eV on r²SCAN's structure, has (0/−1) shallow, about 0.027 eV from the valence-band top by a hydrogen-like model.", "At a charge of −1, it has 4 Si at 2.41 Å, where Ge had 4 Si at 2.39 Å. At a charge of 0, with one unpaired electron and 39% of the atoms' spin on four Si, one Al and two Ge, it has 4 Si at 2.41 to 2.45 Å, where Ge had 4 Si at 2.39 Å.", "The defect's own relaxation in HSE06 gained 0.00 eV at 0 and 0.00 eV at −1. At a charge of 0 a carrier has a wide orbital, which in so small a cell gains up to 0.13 eV too much by exchange with itself, so it may be bound that much less.", "The following capture's numbers are only for information, and aren't settled, since a carrier has a wide orbital, which so small a cell confines. At a charge of 0 the defect can capture an electron from the conduction-band bottom, which frees 0.73 eV. The atoms then move, by 0.6 amu^½ Å in mass-weighted distance, and give 0.07 eV to phonons, so the emission peaks at 0.67 eV. They relax too little within the cell for the phonons' energy to be told from noise, but by a classical estimate the band is 0.14 eV wide at half its height at 300 K. As it came, that energy is 51 meV, for a Huang–Rhys factor of 1.3, which is only for information. The two states' parabolas cross 1.7 eV up, which is the classical barrier to capture without light. Any error in HSE06's gap passes into these energies."], "on DD-RSH-CAM": ["Our DFT code then relaxed the perfect cell and two of the defect's structures in DD-RSH-CAM, on the same lattice. The perfect cell's atoms hardly moved. The valence-band top and the gap of 0.86 eV are DD-RSH-CAM's by our DFT code for the crystal's own cell, whose atoms were relaxed likewise, but on a k-mesh and with its symmetry kept. That narrowed the gap by 0.03 eV. DD-RSH-CAM's share of exact exchange falls from 100% at short range to 8% at long range, which is the inverse of the crystal's electronic permittivity, and is half way between at 0.4 Å.", "A carrier is widely spread in the hybrid. In so small a cell such a hole's exchange with itself and the size correction tend to make its level too deep, and it may really be shallow.", "At each structure's end our DFT code searched for a lower electronic state, with the net spin free. The atoms were held in that search, so it can miss a state that is lower only once they have moved. For the states that count it found none more than 0.03 eV lower.", "With r²SCAN, VASP also relaxed the states that are stable or nearly so in a larger supercell, of 96 atoms whose images lie 13.5 Å apart, and corrected them likewise. That changed their energies by −0.01 eV at −1. In that cell they and the perfect crystal were last relaxed with four k-points in place of one, which by itself changed their energies by up to 0.01 eV. DD-RSH-CAM wasn't run in that cell, and its energies at those charges are given the same changes. Any other charge takes the change of the nearest one that was repeated.", "As the Fermi level rises through the gap, the defect's charge goes from 0 to −1. (0/−1) lies 0.22 eV above the valence-band top and 0.64 eV below the conduction-band bottom. No positive state was found to be stable in the gap.", "Counting from the valence-band top, the study from r²SCAN's energies, in HSE06's gap of 0.9 eV, has (0/−1) shallow, about 0.027 eV from the valence-band top by a hydrogen-like model.", "At a charge of −1, it has 4 Si at 2.41 Å, where Ge had 4 Si at 2.39 Å. At a charge of 0, with one unpaired electron and 38% of the atoms' spin on four Si, one Al and three Ge, it has 4 Si at 2.41 to 2.44 Å, where Ge had 4 Si at 2.39 Å.", "The defect's own relaxation in DD-RSH-CAM gained 0.00 eV at 0 and 0.00 eV at −1. At a charge of 0 a carrier has a wide orbital, which in so small a cell gains up to 0.16 eV too much by exchange with itself, so it may be bound that much less.", "The following capture's numbers are only for information, and aren't settled, since a carrier has a wide orbital, which so small a cell confines. At a charge of 0 the defect can capture an electron from the conduction-band bottom, which frees 0.64 eV. The atoms then move, by 0.5 amu^½ Å in mass-weighted distance, and give 0.05 eV to phonons, so the emission peaks at 0.60 eV. They relax too little within the cell for the phonons' energy to be told from noise, but by a classical estimate the band is 0.12 eV wide at half its height at 300 K. As it came, that energy is 54 meV, for a Huang–Rhys factor of 0.9, which is only for information. The two states' parabolas cross 1.9 eV up, which is the classical barrier to capture without light. Any error in DD-RSH-CAM's gap passes into these energies."]}, "run_times": ["HSE06 single point, with a search for lower states, in our DFT code, 2 runs (48 atoms): 27 to 114 s each on 8 vCPUs (AMD EPYC, Intel Xeon).", "HSE06 relaxation, with a search for lower states, in our DFT code, 3 runs (48 atoms): 33 to 397 s each on 8 vCPUs (AMD EPYC, Intel Xeon).", "HSE06 band edges of the host in our DFT code (4 atoms): 4 s on 16 vCPUs (AMD EPYC).", "HSE06 relaxation of the host's own cell in our DFT code (4 atoms): 11 s on 8 vCPUs (Intel Xeon).", "HSE06 band edges of the host in our DFT code (4 atoms): 14 s on 8 vCPUs (Intel Xeon).", "DD-RSH-CAM single point, with a search for lower states, in our DFT code, 2 runs (48 atoms): 32 to 114 s each on 8 vCPUs (AMD EPYC, Intel Xeon).", "DD-RSH-CAM relaxation, with a search for lower states, in our DFT code, 3 runs (48 atoms): 73 to 192 s each on 8 vCPUs (AMD EPYC, Intel Xeon).", "DD-RSH-CAM band edges of the host in our DFT code (4 atoms): 4 s on 16 vCPUs (AMD EPYC).", "DD-RSH-CAM relaxation of the host's own cell in our DFT code (4 atoms): 11 s on 8 vCPUs (AMD EPYC).", "DD-RSH-CAM band edges of the host in our DFT code (4 atoms): 12 s on 8 vCPUs (Intel Xeon).", "HSE06 single point of a reference in our DFT code, 2 runs (1 to 2 atoms): 11 to 16 s each on 8 vCPUs (AMD EPYC).", "r²SCAN single point, with a search for lower states, in our DFT code, 2 runs (48 atoms): 22 to 35 s each on 8 vCPUs (AMD EPYC, Intel Xeon).", "r²SCAN single point of a reference in our DFT code, 2 runs (1 to 2 atoms): 4 to 7 s each on 8 vCPUs (AMD EPYC, Intel Xeon)."]}